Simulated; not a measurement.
{"formula": "Li3VO4", "space_group": "Pmn2_1", "property": "lattice thermal conductivity", "of": {"temperature_K": 600}, "method": {"name": "the phonons' Boltzmann equation with three-phonon, four-phonon and isotope scattering, and wave-like tunnelling between branches, on forces from r²SCAN", "program": "The DFT code, and phono3py 4.13, with our own scripts for the force constants, the four-phonon rates and the isotopes' scattering", "known_error": "In our test of r²SCAN near 300 K on 7 crystals with such strongly damped phonons, it was typically a factor of 1.4 from the measured value, and mostly too low. Our first tests had four-phonon rates from the quartic constants alone. With this record's method, on r²SCAN's or r²SCAN+rVV10's forces from the DFT code, 68 crystals' conductivities near 300 K lay a median of 12% above their measured values, and missed them by a factor of 1.3 on average. Most of those have no molecular ion."}, "notes": ["The conductivity is a mean over directions, for the perfect lattice as it is at 0 K, whether or not that survives to this temperature.", "The force constants were fitted to the forces in 86 randomly displaced supercells, with Born charges found by perturbation theory with r²SCAN.", "The strongest bonds set the cubic forces' share, which says little of a loosely held atom.", "The carriers' medians are weighted by the heat that each mode carries, and that of the free path needn't be the product of the other two. These medians follow whichever modes still carry the heat, so more scattering can raise them.", "Branches are counted from the lowest at each wavevector.", "The phonons' mesh has 441 wavevectors, and a listed mode's share of the heat is that of all its equivalent wavevectors together. The modes nearest Γ also stand for the longer waves that the mesh misses, so their shares, and those of the lowest frequencies, depend on the mesh. The four-phonon rates are sampled at random, so the lifetime and share of a mode that is scattered mostly that way can be far off.", "Tunnelling between branches is in the conductivity, and is left out of the shares of the heat and of the medians.", "An element's sites are numbered in the order in which the structure lists them.", "Wavevectors q are in the reciprocal axes of the conventional cell.", "The remaining notes are on the crystal's structure and ground state.", "In a chromate or an alkali metal's vanadate, the gap in r²SCAN can be too wide, as four were by 15 to 23% in our tests."], "caution": "Some of these results are doubtful; see the notes after them.", "values": {"conductivity_W_per_m_K": 6.9, "conductivity_by_axis_W_per_m_K": {"a": 7.0, "b": 5.4, "c": 8.2}, "isotopically_pure_conductivity_W_per_m_K": 6.9, "conductivity_in_100_nm_grains_W_per_m_K": 5.6, "conductivity_by_axis_within_one_100_nm_grain_W_per_m_K": {"a": 5.8, "b": 4.3, "c": 6.8}, "frequency_below_which_heat_is_carried_in_100_nm_grains_cm-1": {"50%": 105, "90%": 249}, "percent_of_heat_by_the_lowest_three_branches_in_100_nm_grains": 68, "lattice_thermal_diffusivity_mm2_per_s": 1.9, "isochoric_heat_capacity_MJ_per_m3_K": 3.57, "heat_carriers": {"median_free_path_nm": null, "median_speed_km_per_s": 3.4, "median_lifetime_ps": null, "percent_of_heat_capacity_that_carries_half_the_heat": null}, "frequency_below_which_heat_is_carried_cm-1": {"50%": 92, "90%": 227}, "percent_of_heat_by_frequency_cm-1": {"0 to 50": 19, "50 to 100": 35, "100 to 150": 26, "150 to 200": 7, "200 to 250": 5, "250 to 300": 2, "300 to 350": 3, "over 350": 3}, "percent_of_heat_by_branch": {"1": 29, "2": 28, "3": 17, "4": 5, "5": 3, "6": 1, "7 to 48": 17}, "modes_that_carry_the_most_heat": [{"branch": 1, "at": "q = (0, 0, 1/9)", "equivalent_wavevectors": 2, "frequency_cm-1": 26, "speed_km_per_s": 3.4, "lifetime_ps": null, "percent_of_heat": null}, {"branch": 1, "at": "q = (0, 1/7, 0)", "equivalent_wavevectors": 2, "frequency_cm-1": 31, "speed_km_per_s": 3.5, "lifetime_ps": null, "percent_of_heat": null}, {"branch": 2, "at": "q = (0, 0, 1/9)", "equivalent_wavevectors": 2, "frequency_cm-1": 29, "speed_km_per_s": 3.8, "lifetime_ps": null, "percent_of_heat": null}, {"branch": 2, "at": "q = (0, 1/7, 1/9)", "equivalent_wavevectors": 4, "frequency_cm-1": 43, "speed_km_per_s": 3.6, "lifetime_ps": null, "percent_of_heat": null}, {"branch": 2, "at": "q = (1/7, 1/7, 1/9)", "equivalent_wavevectors": 8, "frequency_cm-1": 51, "speed_km_per_s": 3.7, "lifetime_ps": null, "percent_of_heat": null}, {"branch": 3, "at": "q = (1/7, 1/7, 1/9)", "equivalent_wavevectors": 8, "frequency_cm-1": 90, "speed_km_per_s": 6.1, "lifetime_ps": null, "percent_of_heat": null}, {"branch": 3, "at": "q = (1/7, 0, 1/9)", "equivalent_wavevectors": 4, "frequency_cm-1": 70, "speed_km_per_s": 6.5, "lifetime_ps": null, "percent_of_heat": null}, {"branch": 2, "at": "q = (1/7, 0, 0)", "equivalent_wavevectors": 2, "frequency_cm-1": 32, "speed_km_per_s": 4.2, "lifetime_ps": null, "percent_of_heat": null}], "heat_capacity_weighted_anharmonic_linewidth_percent_of_frequency": 4.0, "that_linewidth_without_four_phonon_scattering_percent": 1.9, "cubic_forces_at_classical_thermal_displacements_percent_of_harmonic": 25, "four_phonon_percent_of_heat_carrying_phonons_scattering": 17, "tunnelling_percent_of_conductivity": 10}, "structure": {"cell": {"a": 6.286, "b": 5.413, "c": 4.923}, "sites": [["Li", "2a", 0, 0.1675, 0], ["Li", "4b", 0.2475, 0.3322, 0.4996], ["V", "2a", 0, 0.8303, 0.4907], ["O", "2a", 0, 0.1313, 0.5988], ["O", "2a", 0, 0.8274, 0.1436], ["O", "4b", 0.2247, 0.6802, 0.6005]], "relaxed_in": "r²SCAN", "starting_structure": "a measured one from the Crystallography Open Database"}, "ground_state": {"method": "r²SCAN", "program": "dft", "energy_above_hull_meV_per_atom": 0, "magnetic_order": "none"}, "notes_on_the_results": {"notes": ["The isotopes' scattering is by Tamura's formula, with each atom's density of modes from our own sum over 20,833 wavevectors, in place of phono3py's widths.", "The four-phonon rates are our own sum of the golden rule. Beside the quartic constants, their amplitude has the cubic ones in second order, which cancel much of the quartic term where stiff bonds swing. Here four-phonon scattering still gives much of the mean linewidth. Small errors in the fitted constants can spoil that cancellation, so the linewidth may be too high, and the conductivity too low.", "Resonances, which the three-phonon rates already count, are subtracted from the four-phonon ones, and a rate that then falls below zero is set to zero.", "In a piezoelectric crystal single modes' lifetimes are sensitive to the dynamical quadrupoles, which are left out. So the listed modes have no lifetimes or shares of the heat, and only the speed is given for the carriers.", "The conductivity would be 23% higher without four-phonon scattering, and 1% lower in the relaxation-time approximation.", "Our own correction for the longest sound waves, which phono3py's mesh samples poorly, gives 10% of the conductivity.", "The grains' walls are taken to scatter every phonon. The conductivity in grains includes 0.70 W/(m K) of tunnelling, which was calculated again with the walls' scattering added to the modes' widths. The values by axis within one grain include tunnelling.", "Tunnelling isn't calculated again for the mean values without four-phonon scattering and with one isotope of each element, but is held at 0.70 W/(m K).", "By the fitted force constants, the lowest optical mode at Γ is 145 cm⁻¹, moving the atoms mostly along a, with 49% of its kinetic energy on O (46% on O3) and 43% on V; and the lowest mode of the waves that double the cell, at q = (0, 1/2, 0), is 83 cm⁻¹, moving the atoms mostly along a, with 48% of its kinetic energy on O (26% on O3 and 11% on O1), 40% on V and 12% on Li. A mode can be low because its atoms are heavy, so these shares needn't show which atom is held most loosely.", "At 600 K its phonons are strongly damped. Heat then also shifts their frequencies, which is left out, and can change the value by a third or more.", "A separate calculation of its harmonic spectrum, by frozen waves, found no imaginary mode at its own wavevectors."]}, "run_times": {"this_property": ["Drawing of randomly displaced supercells: 2 s on 4 vCPUs (AMD EPYC).", "r²SCAN single point, 34 runs: from 8 s (48 atoms, 2×2×2 k-mesh) to 17 s (64 atoms, 6 k-points) on 4 vCPUs (AMD EPYC), summing to 6.9 min.", "r²SCAN single point, 56 runs: from 4 s (80 atoms, 4 k-points) to 14 s (80 atoms, 2×2×2 k-mesh) on 16 vCPUs, summing to 7.6 min.", "r²SCAN DFPT permittivity and Born charges with their ground state (16 atoms, 72 k-points, further k-points of its own for the field's response): 24 s on 4 vCPUs (Intel Xeon Platinum 8488C).", "phono3py and our own script, phonon Boltzmann transport with three-phonon scattering and randomly sampled four-phonon processes, after a fit of force constants to given forces (16 atoms, 441 three-phonon q-points): 10 min on 16 vCPUs (AMD EPYC).", "Together these used 5.2 vCPU-hours."]}}